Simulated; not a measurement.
{"formula": "SnGeOF2", "space_group": "C2/m", "property": "phonon spectrum", "method": {"name": "harmonic phonons by finite displacements in r²SCAN+rVV10", "program": "The DFT code for the forces and phonopy 4.13 for the interpolation, with our own scripts for the force constants and sums", "known_error": "In our tests of r²SCAN on insulators without moments, the highest optical frequency at Γ, without any longitudinal shift, was typically 1.3% from the measured one (91 crystals) and the entropy at 298 K 1.2% (62), with nine in ten within about 6 and 4%, but one soft polar mode was 30% too low."}, "notes": ["The force constants are from frozen waves at 9 distinct wavevectors, on a superlattice that is at least 11 Å across.", "The LO–TO splitting is from Born charges and ε∞ found by perturbation theory with r²SCAN.", "The optical frequencies at Γ are without the shift of the longitudinal modes.", "The sums over the modes are given whether or not the crystal survives to each temperature, and leave out anharmonicity and thermal expansion.", "An instability between the calculated wavevectors could be missed, as could a weak one to a uniform strain.", "The Debye temperature is that of a Debye spectrum with the same mean frequency, and can lie far from the usual one, which rests on the sound waves.", "Wavevectors q are in the reciprocal axes of the conventional cell.", "The values leave out spin–orbit coupling.", "The remaining notes are on the crystal's structure and ground state.", "The gap in r²SCAN+rVV10 is typically 20 to 30% too narrow, by our tests."], "caution": "Some of these results are doubtful; see the notes after them.", "structure": {"cell": {"a": 8.972, "b": 7.93, "c": 4.856, "beta": 99.46}, "sites": [["Sn", "4g", 0, 0.2106, 0], ["Ge", "4i", 0.2717, 0, 0.5016], ["O", "4i", 0.1117, 0, 0.2104], ["F", "8j", 0.1771, 0.1693, 0.6989]], "relaxed_in": "r²SCAN+rVV10", "starting_structure": "a calculated one, made by putting other elements into a structure from the Materials Project or the Crystallography Open Database and relaxing it with the learned potential PET-OMat"}, "values": {"has_imaginary_modes": false, "highest_frequency_cm-1": 720, "optical_frequencies_at_gamma_cm-1": [61, 69, 77, 102, 105, 126, 129, 138, 146, 146, 150, 172, 193, 198, 227, 246, 259, 292, 323, 339, 345, 372, 389, 430, 494, 584, 673], "highest_longitudinal_frequency_at_gamma_cm-1": 697, "frequencies_at_zone_boundary_cm-1": {"q = (1, 0, 0)": [26, 49, 55, 57, 80, 80, 91, 107, 126, 128, 139, 152, 162, 163, 165, 210, 218, 221, 244, 262, 292, 295, 328, 340, 383, 426, 432, 510, 603, 717], "q = (1/2, 1/2, 0)": [38, 39, 48, 52, 67, 81, 111, 115, 117, 122, 132, 146, 158, 161, 182, 190, 214, 224, 250, 253, 293, 322, 332, 360, 375, 400, 429, 516, 642, 680], "q = (1/2, 1/2, 1/2)": [40, 50, 66, 73, 83, 103, 109, 114, 123, 132, 134, 151, 157, 172, 178, 185, 202, 218, 243, 248, 279, 321, 324, 358, 372, 427, 450, 501, 597, 694], "q = (1, 0, 1/2)": [41, 44, 58, 64, 78, 78, 109, 122, 131, 131, 134, 153, 155, 160, 171, 176, 192, 226, 241, 262, 280, 324, 335, 350, 385, 418, 434, 503, 594, 680], "q = (0, 0, 1/2)": [46, 53, 70, 80, 81, 104, 110, 125, 126, 132, 134, 147, 160, 167, 191, 196, 198, 211, 240, 255, 281, 299, 324, 356, 378, 427, 456, 485, 617, 707]}, "dispersion_cm-1": {"(ζ, 0, 0)": {"ζ = 0": [0, 0, 0, 61, 69, 77, 102, 119, 129, 138, 143, 146, 146, 150, 172, 193, 213, 227, 256, 259, 298, 323, 339, 345, 382, 389, 430, 494, 673, 676], "ζ = 1/2*": [33, 35, 50, 59, 72, 80, 96, 114, 125, 130, 144, 145, 153, 159, 170, 205, 216, 225, 247, 264, 295, 313, 325, 355, 369, 415, 425, 502, 636, 702], "ζ = 1": [26, 49, 55, 57, 80, 80, 91, 107, 126, 128, 139, 152, 162, 163, 165, 210, 218, 221, 244, 262, 292, 295, 328, 340, 383, 426, 432, 510, 603, 717]}, "(0, ζ, 0)": {"ζ = 0": [0, 0, 0, 61, 69, 77, 103, 105, 126, 129, 138, 146, 146, 169, 177, 193, 198, 227, 246, 259, 292, 323, 339, 372, 375, 389, 430, 579, 584, 673], "ζ = 1/2*": [21, 35, 41, 52, 75, 77, 95, 111, 120, 124, 131, 150, 156, 167, 176, 195, 209, 224, 250, 253, 292, 319, 326, 358, 379, 409, 432, 550, 590, 694], "ζ = 1": [26, 49, 55, 57, 80, 80, 91, 107, 126, 128, 139, 152, 162, 163, 165, 210, 218, 221, 244, 262, 292, 295, 328, 340, 383, 426, 432, 510, 603, 717]}, "(0, 0, ζ)": {"ζ = 0": [0, 0, 0, 61, 69, 77, 102, 106, 129, 138, 146, 146, 150, 172, 172, 193, 199, 227, 246, 259, 296, 323, 339, 345, 389, 430, 437, 494, 656, 673], "ζ = 1/4": [32, 33, 57, 75, 77, 94, 96, 105, 130, 135, 147, 149, 154, 168, 181, 196, 196, 222, 243, 255, 289, 312, 325, 368, 369, 428, 449, 490, 630, 696], "ζ = 1/2": [46, 53, 70, 80, 81, 104, 110, 125, 126, 132, 134, 147, 160, 167, 191, 196, 198, 211, 240, 255, 281, 299, 324, 356, 378, 427, 456, 485, 617, 707]}}, "density_of_states": {"bin_width_cm-1": 40, "percent_of_modes": [4, 12, 11, 16, 10, 7, 7, 5, 6, 6, 5, 1, 3, 0, 1, 2, 1, 3, 0]}, "mean_frequency_cm-1": 236, "mean_frequency_by_element_cm-1": {"Sn": 121, "Ge": 189, "O": 421, "F": 224}, "debye_temperature_of_the_mean_frequency_K": 452, "widest_gap_cm-1": 12, "branch_groups": [{"branches": 18, "range_cm-1": [0, 227], "kinetic_energy_percent": {"F": 39, "Sn": 31, "Ge": 24}}, {"branches": 2, "range_cm-1": [239, 267], "kinetic_energy_percent": {"F": 67, "Ge": 16, "Sn": 12}}, {"branches": 10, "range_cm-1": [278, 720], "kinetic_energy_percent": {"O": 47, "F": 37, "Ge": 14}}], "zero_point_energy_meV_per_atom": 43.8, "vibrational_free_energy_meV_per_atom": {"50 K": 43, "100 K": 39, "200 K": 22, "298 K": -5, "600 K": -127, "1000 K": -347}, "vibrational_entropy_J_per_K_mol_atoms": {"50 K": 4.1, "100 K": 10.7, "200 K": 22.0, "298 K": 30.2, "600 K": 46.3, "1000 K": 58.8}, "isochoric_heat_capacity_J_per_K_mol_atoms": {"50 K": 6.6, "100 K": 12.9, "200 K": 19.2, "298 K": 21.8, "600 K": 24.0, "1000 K": 24.6}, "isochoric_specific_heat_at_298_K_J_per_g_K": 0.443, "mean_on_site_force_constant_N_per_m": {"Sn": 158, "Ge": 225, "O": 202, "F": 71}, "rms_displacement_along_one_axis_at_298_K_Å": null, "rms_displacement_along_one_axis_at_0_K_Å": {"Sn": 0.043, "Ge": 0.046, "O": 0.063, "F": 0.075}, "rms_displacement_by_axis_at_298_K_Å": null}, "ground_state": {"method": "r²SCAN+rVV10", "program": "dft", "energy_above_hull_meV_per_atom": 85, "magnetic_order": "none"}, "notes_on_the_results": {"notes": ["The zone's boundary is listed only where a wave doubles the cell. The softest mode there has 47% of its kinetic energy on Ge, 28% on F and 25% on Sn.", "In the interpolation, a few waves near zero frequency give 12% of the atoms' mass-weighted mean square displacement when warm. So the displacements at 298 K are unsettled and may be far off, and those at 0 K and the sums at 50 to 200 K are less sure than the rest.", "The displacements at 0 K are rough, since they rest on long waves that slide layers, chains or molecules past one another.", "The dispersion's lines are in the reciprocal axes of the conventional cell, and run from Γ up to the wave that doubles the primitive cell. A point with * is interpolated, which is least sure for the lowest branches, and can make a real mode imaginary. At ζ = 0 the longitudinal modes have their shift for that direction. Here the interpolation may well make the lowest modes too soft."]}, "run_times": {"this_property": ["r²SCAN+rVV10 single point (10 atoms, 128 k-points): 13 s on 4 vCPUs (Intel Xeon).", "r²SCAN+rVV10 single point, 110 runs: from 4 s (10 atoms, 128 k-points) to 59 s (40 atoms, 32 k-points) on 16 vCPUs, summing to 40 min.", "r²SCAN DFPT permittivity and Born charges with their ground state (10 atoms, 60 k-points, further k-points of its own for the field's response): 13 s on 16 vCPUs (AMD EPYC).", "phonopy, phonon spectrum and thermal properties from given force constants (10 atoms): 4 s on 4 vCPUs (AMD EPYC).", "phonopy, phonon density of states from given force constants (10 atoms): 2 s on 4 vCPUs (AMD EPYC).", "phonopy, phonon dispersion from given force constants (10 atoms): 2 s on 4 vCPUs (AMD EPYC).", "Together these used 11 vCPU-hours."]}}